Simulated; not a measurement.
{"series": "H₂O splitting across Hf–O in amorphous films", "what_changes": "the film", "about": "These values are gathered from the members' own records, and the series may have further members that aren't given here. A pair of members is compared in the methods that have both. The methods disagree on it if two put it in opposite orders, each by more than any stated margin, and it's otherwise too close to tell if one is within that margin. Signs are counted likewise. A percentage is null where the mean size is within the margin. Agreement between methods doesn't show that they're right.", "quantities": [{"quantity": "the lowest top over the free gas, in eV", "methods_and_checks": ["Plane-wave PAW DFT in VASP 6.6.1, at Γ, in periodic amorphous cells with no surface, which a learned potential quenched or annealed and DFT relaxed. The learned potential PET-MAD searched the bonds, and r²SCAN+rVV10 repeated a few. The other methods are single points at its structures. A molecule H–Y splits across a bond M–X, to give M–Y and X–H. It reacts, with no second one to help it, and energies have no zero-point term. A top is a path's highest saddle, and its barrier counts from the lowest minimum found before it, inside the film. A lowest value is among the few bonds that DFT repeated, and a typical one is a mean over about three near the potential's median. Energies over the free gas include the strain of making room in a cell of fixed volume, which a surface would spare, and which can outweigh the bonds' own energies in a dense film or for a large molecule. At a metal, Y usually ends among several cations, of which M is only one and needn't be the nearest, so a film's different bonds can give much the same products. In a silicate X may have no second Si, so that the reaction there cuts no bridge between two Si. These reactions missed our thin check against measurements: the lowest energies of reaction were about 1.1 eV (530%) too low, the measured ones lay between our lowest and typical ones, and one of three orders was wrong. In small molecules all four functionals put such tops about 0.2 eV (15%) under CCSD(T)'s, so their agreement doesn't bound the error. A typical value is also unsure by about 0.2 eV (11 to 27%), from the choice of bonds. In films with a metal, a harder search moved values by up to 0.4 eV (about half their size), and a large molecule's typical ones by far more."], "members": [{"member": "amorphous HfAl₂O₅", "note": "Of the 5 bonds studied, the molecule falls apart from a start with the bond already open at 2 and falls apart with no barrier once it's put there at 1. The lowest start from which it falls apart lies about 1.3 eV under the free gas, in r²SCAN+rVV10. By the potential, the molecule splits at another bond first at 4 of 24 random bonds, so it may have easier ways to react."}, {"member": "amorphous HfO₂", "note": "By the potential, the molecule splits at another bond first at 5 of 24 random bonds, so it may have easier ways to react. M and X stay bonded.", "r²SCAN+rVV10": -1.12, "r²SCAN": -0.82, "rev-vdW-DF2": -0.88, "PBE0-D3(BJ)": -0.99}, {"member": "amorphous HfSiO₄", "note": "Of the 6 bonds studied, the molecule splits at another bond first at 1. M and X stay bonded.", "r²SCAN+rVV10": -0.79, "r²SCAN": -0.57, "rev-vdW-DF2": -0.64, "PBE0-D3(BJ)": -0.65}, {"member": "amorphous Hf₂Si₂O₅N₂", "note": "M and X stay bonded.", "r²SCAN+rVV10": -1.05, "r²SCAN": -0.76, "rev-vdW-DF2": -0.84, "PBE0-D3(BJ)": -0.84}, {"member": "amorphous La₂Hf₂O₇", "note": "Of the 2 bonds studied, the molecule falls apart with no barrier once it's put there at 1 and falls apart from a start with the bond already open at 1. The lowest start from which it falls apart lies about 0.4 eV under the free gas, in r²SCAN+rVV10. By the potential, the molecule splits at another bond first at 3 of 16 random bonds, so it may have easier ways to react."}], "agreement": {"margin": 0.1, "all methods": {"on_each_member's_sign": {"agree": 3, "disagree": 0}, "on_each_pair's_order": {"agree": 2, "disagree": 0, "too_close_to_tell": 1}}, "r²SCAN against r²SCAN+rVV10": {"on_each_member's_sign": {"agree": 3, "disagree": 0}, "on_each_pair's_order": {"agree": 2, "disagree": 0, "too_close_to_tell": 1}, "mean_difference": 0.27, "mean_absolute_difference_as_percent_of_the_mean_size": 27.4, "mean_absolute_difference_in_changes_between_members_as_percent_of_their_mean_size": 24.2}, "rev-vdW-DF2 against r²SCAN+rVV10": {"on_each_member's_sign": {"agree": 3, "disagree": 0}, "on_each_pair's_order": {"agree": 2, "disagree": 0, "too_close_to_tell": 1}, "mean_difference": 0.2, "mean_absolute_difference_as_percent_of_the_mean_size": 20.3, "mean_absolute_difference_in_changes_between_members_as_percent_of_their_mean_size": 27.3}, "PBE0-D3(BJ) against r²SCAN+rVV10": {"on_each_member's_sign": {"agree": 3, "disagree": 0}, "on_each_pair's_order": {"agree": 2, "disagree": 0, "too_close_to_tell": 1}, "mean_difference": 0.16, "mean_absolute_difference_as_percent_of_the_mean_size": 16.2, "mean_absolute_difference_in_changes_between_members_as_percent_of_their_mean_size": 24.2}}}, {"quantity": "the barrier at the bond with the lowest top, in eV", "methods_and_checks": ["Plane-wave PAW DFT in VASP 6.6.1, at Γ, in periodic amorphous cells with no surface, which a learned potential quenched or annealed and DFT relaxed. The learned potential PET-MAD searched the bonds, and r²SCAN+rVV10 repeated a few. The other methods are single points at its structures. A molecule H–Y splits across a bond M–X, to give M–Y and X–H. It reacts, with no second one to help it, and energies have no zero-point term. A top is a path's highest saddle, and its barrier counts from the lowest minimum found before it, inside the film. A lowest value is among the few bonds that DFT repeated, and a typical one is a mean over about three near the potential's median. Energies over the free gas include the strain of making room in a cell of fixed volume, which a surface would spare, and which can outweigh the bonds' own energies in a dense film or for a large molecule. At a metal, Y usually ends among several cations, of which M is only one and needn't be the nearest, so a film's different bonds can give much the same products. In a silicate X may have no second Si, so that the reaction there cuts no bridge between two Si. These reactions missed our thin check against measurements: the lowest energies of reaction were about 1.1 eV (530%) too low, the measured ones lay between our lowest and typical ones, and one of three orders was wrong. In small molecules all four functionals put such tops about 0.2 eV (15%) under CCSD(T)'s, so their agreement doesn't bound the error. A typical value is also unsure by about 0.2 eV (11 to 27%), from the choice of bonds. In films with a metal, a harder search moved values by up to 0.4 eV (about half their size), and a large molecule's typical ones by far more."], "members": [{"member": "amorphous HfAl₂O₅", "note": "Of the 5 bonds studied, the molecule falls apart from a start with the bond already open at 2 and falls apart with no barrier once it's put there at 1. By the potential, the molecule splits at another bond first at 4 of 24 random bonds, so it may have easier ways to react."}, {"member": "amorphous HfO₂", "note": "By the potential, the molecule splits at another bond first at 5 of 24 random bonds, so it may have easier ways to react. M and X stay bonded.", "r²SCAN+rVV10": 0.21, "r²SCAN": 0.21, "rev-vdW-DF2": 0.21, "PBE0-D3(BJ)": 0.2}, {"member": "amorphous HfSiO₄", "note": "Of the 6 bonds studied, the molecule splits at another bond first at 1. M and X stay bonded.", "r²SCAN+rVV10": 0.47, "r²SCAN": 0.47, "rev-vdW-DF2": 0.44, "PBE0-D3(BJ)": 0.48}, {"member": "amorphous Hf₂Si₂O₅N₂", "note": "M and X stay bonded.", "r²SCAN+rVV10": 0.79, "r²SCAN": 0.79, "rev-vdW-DF2": 0.8, "PBE0-D3(BJ)": 0.83}, {"member": "amorphous La₂Hf₂O₇", "note": "Of the 2 bonds studied, the molecule falls apart with no barrier once it's put there at 1 and falls apart from a start with the bond already open at 1. By the potential, the molecule splits at another bond first at 3 of 16 random bonds, so it may have easier ways to react."}], "agreement": {"margin": 0.1, "all methods": {"on_each_member's_sign": {"agree": 3, "disagree": 0}, "on_each_pair's_order": {"agree": 3, "disagree": 0}}, "r²SCAN against r²SCAN+rVV10": {"on_each_member's_sign": {"agree": 3, "disagree": 0}, "on_each_pair's_order": {"agree": 3, "disagree": 0}, "mean_difference": 0.0, "mean_absolute_difference_as_percent_of_the_mean_size": 0.0, "mean_absolute_difference_in_changes_between_members_as_percent_of_their_mean_size": 0.0}, "rev-vdW-DF2 against r²SCAN+rVV10": {"on_each_member's_sign": {"agree": 3, "disagree": 0}, "on_each_pair's_order": {"agree": 3, "disagree": 0}, "mean_difference": -0.00667, "mean_absolute_difference_as_percent_of_the_mean_size": 2.7, "mean_absolute_difference_in_changes_between_members_as_percent_of_their_mean_size": 6.9}, "PBE0-D3(BJ) against r²SCAN+rVV10": {"on_each_member's_sign": {"agree": 3, "disagree": 0}, "on_each_pair's_order": {"agree": 3, "disagree": 0}, "mean_difference": 0.0133, "mean_absolute_difference_as_percent_of_the_mean_size": 4.1, "mean_absolute_difference_in_changes_between_members_as_percent_of_their_mean_size": 8.6}}}, {"quantity": "the lowest energy of reaction, in eV", "methods_and_checks": ["Plane-wave PAW DFT in VASP 6.6.1, at Γ, in periodic amorphous cells with no surface, which a learned potential quenched or annealed and DFT relaxed. The learned potential PET-MAD searched the bonds, and r²SCAN+rVV10 repeated a few. The other methods are single points at its structures. A molecule H–Y splits across a bond M–X, to give M–Y and X–H. It reacts, with no second one to help it, and energies have no zero-point term. A top is a path's highest saddle, and its barrier counts from the lowest minimum found before it, inside the film. A lowest value is among the few bonds that DFT repeated, and a typical one is a mean over about three near the potential's median. Energies over the free gas include the strain of making room in a cell of fixed volume, which a surface would spare, and which can outweigh the bonds' own energies in a dense film or for a large molecule. At a metal, Y usually ends among several cations, of which M is only one and needn't be the nearest, so a film's different bonds can give much the same products. In a silicate X may have no second Si, so that the reaction there cuts no bridge between two Si. These reactions missed our thin check against measurements: the lowest energies of reaction were about 1.1 eV (530%) too low, the measured ones lay between our lowest and typical ones, and one of three orders was wrong. In small molecules all four functionals put such tops about 0.2 eV (15%) under CCSD(T)'s, so their agreement doesn't bound the error. A typical value is also unsure by about 0.2 eV (11 to 27%), from the choice of bonds. In films with a metal, a harder search moved values by up to 0.4 eV (about half their size), and a large molecule's typical ones by far more."], "members": [{"member": "amorphous HfAl₂O₅", "r²SCAN+rVV10": -1.5, "r²SCAN": -1.2, "rev-vdW-DF2": -1.27, "PBE0-D3(BJ)": -1.35}, {"member": "amorphous HfO₂", "note": "M and X stay bonded.", "r²SCAN+rVV10": -1.42, "r²SCAN": -1.12, "rev-vdW-DF2": -1.09, "PBE0-D3(BJ)": -1.35}, {"member": "amorphous HfSiO₄", "note": "M and X stay bonded.", "r²SCAN+rVV10": -1.78, "r²SCAN": -1.53, "rev-vdW-DF2": -1.53, "PBE0-D3(BJ)": -1.63}, {"member": "amorphous Hf₂Si₂O₅N₂", "note": "M and X stay bonded.", "r²SCAN+rVV10": -2.45, "r²SCAN": -2.14, "rev-vdW-DF2": -2.25, "PBE0-D3(BJ)": -2.24}, {"member": "amorphous La₂Hf₂O₇", "note": "M and X stay bonded. It isn't known whether the film goes back to what it was once the gas is taken away.", "r²SCAN+rVV10": -1.83, "r²SCAN": -1.55, "rev-vdW-DF2": -1.55, "PBE0-D3(BJ)": -1.77}], "agreement": {"margin": 0.1, "all methods": {"on_each_member's_sign": {"agree": 5, "disagree": 0}, "on_each_pair's_order": {"agree": 8, "disagree": 0, "too_close_to_tell": 2}}, "r²SCAN against r²SCAN+rVV10": {"on_each_member's_sign": {"agree": 5, "disagree": 0}, "on_each_pair's_order": {"agree": 8, "disagree": 0, "too_close_to_tell": 2}, "mean_difference": 0.288, "mean_absolute_difference_as_percent_of_the_mean_size": 16.0, "mean_absolute_difference_in_changes_between_members_as_percent_of_their_mean_size": 5.9}, "rev-vdW-DF2 against r²SCAN+rVV10": {"on_each_member's_sign": {"agree": 5, "disagree": 0}, "on_each_pair's_order": {"agree": 8, "disagree": 0, "too_close_to_tell": 2}, "mean_difference": 0.258, "mean_absolute_difference_as_percent_of_the_mean_size": 14.4, "mean_absolute_difference_in_changes_between_members_as_percent_of_their_mean_size": 13.0}, "PBE0-D3(BJ) against r²SCAN+rVV10": {"on_each_member's_sign": {"agree": 5, "disagree": 0}, "on_each_pair's_order": {"agree": 8, "disagree": 0, "too_close_to_tell": 2}, "mean_difference": 0.128, "mean_absolute_difference_as_percent_of_the_mean_size": 7.1, "mean_absolute_difference_in_changes_between_members_as_percent_of_their_mean_size": 15.9}}}, {"quantity": "a typical top over the free gas, in eV", "methods_and_checks": ["Plane-wave PAW DFT in VASP 6.6.1, at Γ, in periodic amorphous cells with no surface, which a learned potential quenched or annealed and DFT relaxed. The learned potential PET-MAD searched the bonds, and r²SCAN+rVV10 repeated a few. The other methods are single points at its structures. A molecule H–Y splits across a bond M–X, to give M–Y and X–H. It reacts, with no second one to help it, and energies have no zero-point term. A top is a path's highest saddle, and its barrier counts from the lowest minimum found before it, inside the film. A lowest value is among the few bonds that DFT repeated, and a typical one is a mean over about three near the potential's median. Energies over the free gas include the strain of making room in a cell of fixed volume, which a surface would spare, and which can outweigh the bonds' own energies in a dense film or for a large molecule. At a metal, Y usually ends among several cations, of which M is only one and needn't be the nearest, so a film's different bonds can give much the same products. In a silicate X may have no second Si, so that the reaction there cuts no bridge between two Si. These reactions missed our thin check against measurements: the lowest energies of reaction were about 1.1 eV (530%) too low, the measured ones lay between our lowest and typical ones, and one of three orders was wrong. In small molecules all four functionals put such tops about 0.2 eV (15%) under CCSD(T)'s, so their agreement doesn't bound the error. A typical value is also unsure by about 0.2 eV (11 to 27%), from the choice of bonds. In films with a metal, a harder search moved values by up to 0.4 eV (about half their size), and a large molecule's typical ones by far more."], "members": [{"member": "amorphous HfAl₂O₅", "note": "Of the 3 typical bonds studied, the molecule falls apart from a start with the bond already open at 1 and falls apart with no barrier once it's put there at 1."}, {"member": "amorphous HfO₂", "note": "It's over 3 bonds. The potential found a path of this reaction's own at only 8 of 24 random bonds. M and X stay bonded at 1 of them. A doubt at one of them: With the gas taken from the path's start, the film relaxes to a form 1.60 eV over its first, so energies over the bare film may be too high by as much, and the barrier off by as much. A doubt at one of them: The path's stretches weren't all joined by saddles' own descents, so it may have a further hump.", "r²SCAN+rVV10": 1.91, "r²SCAN": 2.23, "rev-vdW-DF2": 2.06, "PBE0-D3(BJ)": 2.06}, {"member": "amorphous HfSiO₄", "note": "It's over 3 bonds. The potential found a path of this reaction's own at only 15 of 24 random bonds. M and X stay bonded at 3 of them.", "r²SCAN+rVV10": 0.27, "r²SCAN": 0.52, "rev-vdW-DF2": 0.44, "PBE0-D3(BJ)": 0.43}, {"member": "amorphous Hf₂Si₂O₅N₂", "note": "It's over 3 bonds. The potential found a path of this reaction's own at only 14 of 24 random bonds. M and X stay bonded at 2 of them. A doubt at one of them: The path's stretches weren't all joined by saddles' own descents, so it may have a further hump. The path's own end is only 0.04 eV under its top, so the way on to the products' lowest form may pass higher.", "r²SCAN+rVV10": 0.99, "r²SCAN": 1.25, "rev-vdW-DF2": 1.18, "PBE0-D3(BJ)": 1.09}, {"member": "amorphous La₂Hf₂O₇", "note": "Of the 1 typical bond studied, the molecule falls apart from a start with the bond already open at 1."}], "agreement": {"margin": 0.1, "all methods": {"on_each_member's_sign": {"agree": 3, "disagree": 0}, "on_each_pair's_order": {"agree": 3, "disagree": 0}}, "r²SCAN against r²SCAN+rVV10": {"on_each_member's_sign": {"agree": 3, "disagree": 0}, "on_each_pair's_order": {"agree": 3, "disagree": 0}, "mean_difference": 0.277, "mean_absolute_difference_as_percent_of_the_mean_size": 26.2, "mean_absolute_difference_in_changes_between_members_as_percent_of_their_mean_size": 4.3}, "rev-vdW-DF2 against r²SCAN+rVV10": {"on_each_member's_sign": {"agree": 3, "disagree": 0}, "on_each_pair's_order": {"agree": 3, "disagree": 0}, "mean_difference": 0.17, "mean_absolute_difference_as_percent_of_the_mean_size": 16.1, "mean_absolute_difference_in_changes_between_members_as_percent_of_their_mean_size": 2.4}, "PBE0-D3(BJ) against r²SCAN+rVV10": {"on_each_member's_sign": {"agree": 3, "disagree": 0}, "on_each_pair's_order": {"agree": 3, "disagree": 0}, "mean_difference": 0.137, "mean_absolute_difference_as_percent_of_the_mean_size": 12.9, "mean_absolute_difference_in_changes_between_members_as_percent_of_their_mean_size": 3.7}}}, {"quantity": "a typical energy of reaction, in eV"}]}